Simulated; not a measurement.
{"formula": "LaTiSiO5", "space_group": "C2/c", "property": "Bader charges", "method": {"name": "r²SCAN+U (U = 1.4 eV on Ti), with Bader's analysis of the density", "program": "our DFT code", "known_error": "In our tests on over 100 crystals, our DFT code's and VASP's mean charges of an element differed by 0.01 e in the median, and by about 0.3 e at most, in perchlorates, where our DFT code's match a calculation with all the electrons."}, "notes": ["Sites are numbered by element in the order of the structure's list, and are given only where an element's atoms differ by 0.05 e or more.", "A Bader charge is not an oxidation state: in a salt it's usually smaller, and in an alloy it also counts how the atoms share the space.", "Our own script averages the atoms' charges, and gives any maximum of the density on a bond between two like atoms of a non-metal or metalloid to those atoms.", "The remaining notes are on the crystal's structure and ground state.", "r²SCAN+U can choose the wrong magnetic order, or give one to a crystal that really has none.", "A U can give moments to a compound with one d electron that really has none, as it does the metal SrVO₃, and VO₂, whose ions really pair."], "values": {"mean_charges_e": {"La": 2.23, "Ti": 2.08, "Si": 3.3, "O": -1.52}, "charges_of_unlike_sites_e": {"O1": -1.3, "O2": -1.57, "O3": -1.58}, "mean_basin_volumes_Å3": {"La": 18.0, "Ti": 8.3, "Si": 2.8, "O": 14.1}}, "structure": {"cell": {"a": 6.694, "b": 9.146, "c": 6.986, "beta": 111.29}, "sites": [["La", "4e", 0, 0.337, 0.25], ["Ti", "4a", 0, 0, 0], ["Si", "4e", 0, 0.6827, 0.25], ["O", "4e", 0, 0.0803, 0.25], ["O", "8f", 0.1101, 0.2145, 0.6234], ["O", "8f", 0.1692, 0.4257, 0.919]], "relaxed_in": "r²SCAN+U (U = 1.4 eV on Ti)", "starting_structure": "a calculated one from the Open Quantum Materials Database"}, "ground_state": {"method": "r²SCAN+U", "program": "our DFT code", "energy_above_hull_meV_per_atom": 0, "magnetic_order": "antiferromagnetic"}, "run_times": {"this_property": ["Our DFT code, r²SCAN+U single point with Bader charges (32 atoms, 96 k-points, spin-polarised): 45 s on 16 vCPUs (AMD EPYC)."]}}